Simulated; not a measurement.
{"formula": "YHf2F11", "space_group": "Ibam", "property": "band gap", "method": {"name": "HSE06, without phonons or spin–orbit coupling, but for the values that name the coupling", "program": "dft"}, "notes": ["HSE06's band edges were sought on its k-mesh, at points where the ground state's bands lie at or near their edges, and where its own levels pointed to a narrower gap. So a place that symmetry doesn't fix is usually taken from those bands, and is only rough.", "The change that spin–orbit coupling makes to the gap is from HSE06 made self-consistent with it.", "Coordinates of k are in the reciprocal axes of the conventional cell."], "structure": {"cell": {"a": 7.698, "b": 9.872, "c": 10.589}, "sites": [["Y", "4a", 0, 0, 0.25], ["Hf", "8j", 0.1365, 0.3186, 0], ["F", "4d", 0.5, 0, 0], ["F", "8j", 0.129, 0.7176, 0], ["F", "16k", 0.1011, 0.1814, 0.1399], ["F", "16k", 0.2297, 0.0751, 0.3675]], "relaxed_in": "r²SCAN", "starting_structure": "a calculated one from the Alexandria database"}, "values": {"band_gap_eV": 8.88, "gap_type": "indirect", "valence_top_at": "near k = (0.67, 0, 0)", "conduction_bottom_at": "Γ", "least_direct_gap_eV": 8.97, "least_direct_gap_at": "Γ", "band_gap_with_spin_orbit_eV": 8.87, "least_direct_gap_with_spin_orbit_eV": 8.96}, "ground_state": {"method": "r²SCAN", "program": "dft", "energy_above_hull_meV_per_atom": 7, "band_gap_eV": 7.3, "band_gap_with_spin_orbit_eV": 7.28, "magnetic_order": "none"}, "notes_on_the_results": {"on_the_method": {"known_error": "In our tests on 19 halides to which it gave over 6 eV, HSE06 was 2 eV narrower than the measured gap on average."}}, "run_times": {"this_property": ["HSE06 single point with band energies, 2 runs (28 atoms, 16 k-points): 41 s (bands at 1 k-point) and 52 s (bands at 5 k-points) on 16 vCPUs (AMD EPYC).", "HSE06+SOC single point with band energies (28 atoms, 16 k-points, bands at 1 k-point): 6.9 min on 16 vCPUs (AMD EPYC).", "Together these used 2.2 vCPU-hours."]}}